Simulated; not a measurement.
{"formula": "SiC", "space_group": "F-43m", "property": "point defect", "of": {"defect": "interstitial Li"}, "method": {"name": "HSE06 supercell at one k-point, with the atoms relaxed from where r²SCAN left them after a search in PBEsol, and corrected for its size, with r²SCAN's changes of energy in a larger supercell of 144 atoms", "program": "VASP 6.6.1, with our DFT code for the band gap and the permittivities, and pydefect 0.10.1 for the correction", "known_error": "This sort of defect wasn't checked systematically, but donors' levels deeper than 0.1 eV were 0.3 eV from measured ones on average, and anion vacancies' 0.5 eV; those tests had no larger supercell and no relaxation in the hybrid."}, "notes": ["Charges from +1 to −1 were calculated, in a supercell of 72 atoms whose images lie 9.7 Å apart. There, at one mean-value k-point, away from Γ, VASP relaxed seven defect structures with PBEsol, and then, with r²SCAN, the best at each charge that the defect held. A relaxation stops, often at its first step in the second functional, once it is predicted to gain under 4 meV more in the first or 8 meV in the second, and that gain is counted. One that runs out of steps may have up to 50 meV left. The size correction (after Kumagai and Oba) uses a static permittivity of 9.8.", "Only the nearest neighbours are listed, so longer bonds may be left out.", "A shallow level's depth isn't the hybrid's own, since the model takes its mass and permittivity from the study in r²SCAN.", "The remaining notes are on the crystal's structure and ground state.", "The gap in r²SCAN is typically 20 to 30% too narrow, by our tests."], "caution": "Some of these results are doubtful; see the notes after them.", "values": {"host_band_gap_eV": 2.23, "stable_charges": [1, 0], "transition_levels": [{"charges": "+1/0", "above_valence_band_eV": 2.19, "below_conduction_band_eV": 0.04, "kind": "shallow donor"}]}, "structure": {"cell": {"a": 4.356}, "sites": [["Si", "4a", 0, 0, 0], ["C", "4c", 0.25, 0.25, 0.25]], "relaxed_in": "r²SCAN", "starting_structure": "a measured one from the Crystallography Open Database"}, "ground_state": {"method": "r²SCAN", "program": "our DFT code", "energy_above_hull_meV_per_atom": 0, "magnetic_order": "none"}, "notes_on_the_results": {"notes": ["VASP then relaxed the perfect cell and two of the defect's structures in HSE06, on the same lattice. The perfect cell's atoms hardly moved. The valence-band top is the perfect cell's highest level, moved by r²SCAN's step from its k-point to the true top, and the gap of 2.2 eV is HSE06's by our DFT code.", "With r²SCAN, VASP also relaxed the states that are stable or nearly so in a larger supercell, of 144 atoms whose images lie 12.7 Å apart, and corrected them likewise. That changed their energies by −0.02 eV at +1. HSE06 wasn't run in that cell, and its energies at those charges are given the same changes.", "As the Fermi level rises through the gap, the defect's charge goes from +1 to 0. (+1/0) is shallow: no deeper state of its electron was found, and a hydrogen-like model with a calculated band mass of 0.29 free-electron masses binds it by roughly 0.042 eV. No negative state was found to be stable in the gap.", "Counting from the valence-band top, the study from r²SCAN's energies, in the same gap, has (+1/0) shallow, about 0.042 eV from the conduction-band bottom by a hydrogen-like model.", "At a charge of +1, it has 4 C at 1.89 Å and 6 Si at 2.26 Å.", "In HSE06 some of the charge is in a band at a charge of 0, so that state is left out.", "The defect's own relaxation in HSE06 gained 0.00 eV at +1.", "These further numbers aren't settled. A state at a charge of 0 isn't counted, since some of the charge is in a band. If it is counted, then by HSE06's own states, at +1 and 0, (+1/0) lies 0.32 eV inside the conduction band. The energy of so spread an electron depends on the cell. At its one k-point, the perfect crystal's lowest empty level lies 0.76 eV above the conduction-band bottom, and the electron gains up to 0.18 eV by exchange with itself.", "The remaining notes are on the crystal's structure and ground state.", "One structure of this formula that might lie lower, SiC (space group R3m, with 98 atoms in its primitive cell), went uncalculated, so the energy above the hull may be too low."]}, "run_times": {"this_property": ["Our DFT code, r²SCAN single point (2 atoms, 432 k-points): 3 s on 4 vCPUs (AMD EPYC).", "Our DFT code, HSE06 single point with band energies (2 atoms, 432 k-points, bands at 1 k-point): 4 s on 16 vCPUs (AMD EPYC).", "Our DFT code, r²SCAN single point with band energies (2 atoms, 10×10×10 k-mesh, bands at 4 k-points): 3 s on 4 vCPUs (AMD EPYC).", "Our DFT code, r²SCAN DFPT Γ-point phonons, permittivity and Born charges with their ground state (2 atoms, 432 k-points, 432-point k-mesh for the density and further k-points of its own for the field's response): 5 s on 4 vCPUs (AMD EPYC).", "pydefect, finite-size charge corrections, 9 runs: 2 to 3 s each on 4 vCPUs, summing to 24 s.", "Its runs, timed or not, include those on the perfect crystal, and the semilocal search for the defect's structures."]}}